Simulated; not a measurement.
{"formula": "MgNiMoO(PO4)2", "space_group": "Pnma", "property": "relaxed structure and formation energy", "method": {"name": "r²SCAN+U (U = 2.4 eV on Ni and 2.7 eV on Mo)", "program": "dft", "known_error": "On oxides and halides with a U in our tests, it missed measured formation enthalpies by 0.03 eV per atom and volumes by 1% on average. Its competing phases and elements may have used any of our builds. Put on one zero, their energies agreed within 0.13 meV per atom in nine of ten, but about one magnetic run in fifty ended in another state."}, "notes": ["The hull is built from a list of measured and predicted phases of these elements, in the same method. Most of those were relaxed by a learned potential and then loosely by DFT, which in a few left the potential's cell as it was.", "The energies of the metals with a U, and of O₂, F₂ and Cl₂, each have a shift that is fitted to measured formation enthalpies.", "A label such as P1 counts that element's sites, in the structure's order.", "The formation energy is relative to hcp Mg, Ni's fitted energy, Mo's fitted energy, black P (measured enthalpies usually start from red P or else from white P, which lies higher) and O₂'s fitted energy.", "The gap in r²SCAN+U may be too narrow, but a U on Mo or W can also open a gap in a crystal that is really a metal.", "r²SCAN+U can choose the wrong magnetic order, or give one to a crystal that really has none."], "caution": "Some of these results are doubtful; see the notes after them.", "structure": {"cell": {"a": 13.996, "b": 6.416, "c": 7.43}, "sites": [["Mg", "4c", 0.1969, 0.25, 0.0515], ["Ni", "4a", 0, 0, 0], ["Mo", "4c", 0.1185, 0.25, 0.6405], ["P", "4c", 0.3137, 0.25, 0.6315], ["P", "4c", 0.4239, 0.25, 0.15], ["O", "4c", 0.0036, 0.25, 0.4918], ["O", "4c", 0.0698, 0.25, 0.878], ["O", "4c", 0.2377, 0.25, 0.479], ["O", "4c", 0.2484, 0.25, 0.8008], ["O", "4c", 0.4707, 0.25, 0.3352], ["O", "8d", 0.13, 0.5448, 0.1256], ["O", "8d", 0.1436, 0.5659, 0.6242]], "relaxed_in": "r²SCAN+U (U = 2.4 eV on Ni and 2.7 eV on Mo)", "before_relaxation": {"source": "a calculated one from the Materials Project", "space_group": "Pnma", "cell": {"a": 14.157, "b": 6.466, "c": 7.618}, "sites": [["Mg", "4c", 0.216, 0.25, 0.0527], ["Ni", "4a", 0, 0, 0], ["Mo", "4c", 0.1171, 0.25, 0.6414], ["P", "4c", 0.3115, 0.25, 0.6222], ["P", "4c", 0.4253, 0.25, 0.1525], ["O", "4c", 0.0041, 0.25, 0.4865], ["O", "4c", 0.0633, 0.25, 0.8723], ["O", "4c", 0.2348, 0.25, 0.474], ["O", "4c", 0.2474, 0.25, 0.7926], ["O", "4c", 0.4703, 0.25, 0.3346], ["O", "8d", 0.1337, 0.5429, 0.1154], ["O", "8d", 0.1439, 0.5684, 0.6234]]}}, "values": {"formation_energy_eV_per_atom": -2.325, "energy_above_hull_meV_per_atom": 67, "band_gap_eV": 1.76, "gap_is_direct": true, "least_direct_gap_eV": 1.76, "density_g_per_cm3": 3.83, "volume_Å3_per_atom": 11.91, "magnetic_order": "ferrimagnetic", "kind_of_order_is_decided_in_this_method": true, "net_moment_μB_per_formula_unit": 0.0, "dimensions_of_bonding": 3, "is_polar": false, "nearest_neighbours_Å": {"P–O": 1.52, "Mo–O": 1.89, "Mg–O": 2.0, "Ni–O": 2.06}, "neighbours": {"Mg": "6 O (4 at 2.00 to 2.20 and 2 at 2.58 Å)", "Ni": "6 O (4 at 2.06 and 2 at 2.09 Å) [NiO₆ octahedron, angles 76 to 104°]", "Mo": "6 O at 1.89 to 2.17 Å [MoO₆ octahedron, uneven bonds, angles 69 to 110°]", "P1 and P2": "4 O at 1.52 to 1.55 Å", "O1 and O3": "1 P at 1.53 to 1.55 Å and 1 Mo at 1.95 to 2.05 Å (P–O–Mo 97 to 171°)", "O2": "1 Mo at 1.89 Å, 2 Ni at 2.09 Å and 1 Mg at 2.20 Å", "O4": "1 P at 1.55 Å, 1 Mg at 2.00 Å and 1 Mo at 2.17 Å", "O5": "1 P at 1.52 Å and 2 Ni at 2.06 Å", "O6": "1 P at 1.54 Å, 1 Ni at 2.06 Å and 1 Mg at 2.18 Å", "O7": "1 P at 1.52 Å, 1 Mo at 2.06 Å (P–O–Mo 130°) and 1 Mg at 2.58 Å"}, "shortest_distances_of_other_pairs_Å": {"Ni–Ni": 3.21, "Mg–Ni": 3.21, "Mg–Mo": 3.24, "Ni–Mo": 3.53}, "lowest_mixture_of_other_formulas": [{"formula": "Mg2P2O7", "space_group": "P2_1/c", "share_of_atoms": 0.393, "formation_energy_eV_per_atom": -2.866, "structure_is_from": "the Materials Project"}, {"formula": "Ni3(PO4)2", "space_group": "P2_1/c", "share_of_atoms": 0.309, "formation_energy_eV_per_atom": -1.996, "structure_is_from": "the Materials Project"}, {"formula": "MoO2", "space_group": "P4_2/mnm", "share_of_atoms": 0.143, "formation_energy_eV_per_atom": -2.052, "structure_is_from": "the Materials Project"}, {"formula": "MoO(PO4)", "space_group": "P4/n", "share_of_atoms": 0.083, "formation_energy_eV_per_atom": -2.251, "structure_is_from": "the Materials Project"}, {"formula": "MoPO4", "space_group": "Cmcm", "share_of_atoms": 0.071, "formation_energy_eV_per_atom": -2.339, "structure_is_by_analogy": true}], "energy_above_that_mixture_meV_per_atom": 67}, "notes_on_the_results": {"notes": ["DFT reaches this structure both by itself and after a learned potential has taken the relaxation's first steps. No distortion of lower symmetry was looked for, except any that an order of spins or orbitals brings, so the crystal may be unstable against one.", "Through its 6 O, Mg shares edges with 2 Ni, 1 Mo and 1 P, and corners with 2 Mo and 3 P. Through its 6 O, Ni shares edges with 2 Mg and 2 Ni, and corners with 2 Mo and 4 P. Through its 6 O, Mo shares edges with 1 Mg and 1 P, and corners with 2 Mg, 2 Ni and 3 P. Through its 4 O, P1 shares an edge with 1 Mo, and corners with 3 Mg and 2 Ni. Through its 4 O, P2 shares an edge with 1 Mg, and corners with 2 Ni and 3 Mo.", "No other structure of this formula was found to lie lower.", "Occupations of the d shells' natural orbitals, out of 1 for each spin, with U = 2.7 eV on Mo and 2.4 eV on Ni: Ni, majority 1.00 × 3, 0.99 × 2 and minority 1.00 × 2, 0.99, 0.16, 0.12; Mo, majority 0.98, 0.97, 0.36, 0.30, 0.29 and minority 0.32, 0.28, 0.24, 0.17, 0.13.", "The electrons with a U may settle in several states, and this is the lowest that a search found in this cell.", "The band gap is direct, at Γ. Both edges of the gap belong to the spin of the negative moments."]}, "run_times": {"relaxation_and_ground_state": ["The learned potential PET-OMat, first guess at the structure, which DFT may not use (56 atoms): 20 s on 4 vCPUs (AMD EPYC).", "r²SCAN+U single point, 36 runs (spin-polarised): from 8 s (56 atoms, 8 k-points, light settings) to 81 s (112 atoms, 32 k-points) on 16 vCPUs, summing to 14 min.", "r²SCAN+U single point, 8 runs (56 atoms, 8 k-points, light settings): from 32 s to 83 s (spin-polarised) on 4 vCPUs (Intel Xeon), summing to 7.6 min.", "r²SCAN+U search for the lowest filling of the orbitals, 2 runs (56 atoms, 4 k-points, spin-polarised, light settings): 2.1 to 4.4 min each on 16 vCPUs.", "r²SCAN+U search for the lowest filling of the orbitals (56 atoms, 4 k-points, spin-polarised, light settings): 84 s on 4 vCPUs (Intel Xeon).", "r²SCAN+U relaxation, 6 runs: from 13 s (56 atoms, 36 k-points, 2 steps) to 2.8 min (112 atoms, 8 k-points, spin-polarised, 8 steps) on 16 vCPUs, summing to 5.3 min.", "r²SCAN+U single point with band energies, 2 runs (56 atoms, 64 k-points, spin-polarised): 58 s (bands at 4 k-points) and 1.7 min (bands at 36 k-points) on 16 vCPUs.", "Together these used 8.1 vCPU-hours."]}}